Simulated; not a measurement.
{"material": "amorphous SiO₂/largely crystalline HfO₂ with an oxide layer of 50% Hg and 50% La", "family": "dipole layers between amorphous silica and largely crystalline hafnia", "design": {"dopant": "La", "codopant": "Hg", "share": 50}, "added_cations_1e14_per_cm2": {"Hg": 3.63, "La": 3.63}, "method": "Learned potentials made this structure. NEP89 quenched the two films, and PET-MAD relaxed them, and then, with every mass set to 25 u, melted the middle of the stack at 5000 K, held it at 3200 K for 4.5 ps, cooled it to 1400 K in 9 ps and then to 100 K, and relaxed it. r²SCAN at 500 eV (PAW, Γ point, dipole correction) then relaxed it for up to 12 steps, towards 0.12 eV/Å. Atoms tagged 0 stayed where the potentials put them, and those tagged 2 moved as one body. The undoped stacks' and crystalline oxides' values were calculated beforehand in the DFT code, with the same PAW files. A threshold shift is the vacuum step of a blank, which is the same stack with a layer of HfO₂, less this stack's.", "check_against_measurements": "This method missed its check: for six elements, differences between mean shifts were 0.32 V off, where 0.25 was allowed and predicting no change gives 0.44. That supports a large change's direction, and not its size. The other quantities are unchecked. No measured shift was compared for Hg.", "limits": "There is no silicon channel, gate metal or fixed charge, and the layer was put at the interface by hand. The potentials have no explicit long-range electrostatics. PET-MAD's energies favour large dipoles more than r²SCAN's do, so it probably exaggerates differences between layers. The slab's free faces can set its gap. The melt's height is fixed by an assumed volume for each oxide, which the added thickness mostly repeats.", "note": "This is one small glass. Its step scatters from glass to glass by 0.6 to 1.2 V, depending on the layer, so only the mean of many is a prediction. A state's shares are as the DFT code divides it among the atoms, and another division would give other shares.", "zero_of_the_shifts": "The blank only adds HfO₂ to HfO₂, which should shift nothing, yet its vacuum step lies 0.26 ± 0.05 V from that of the stack with no layer, for an unknown cause. So the zero of these shifts is unsure by about that much, and those from the blank were mostly more negative than the measured ones.", "left_out_of_the_mean_because": "the gap was under 0.2 eV", "r2SCAN": {"vacuum_step_hafnia_less_silica_eV": -1.943, "slab_gap_eV": 0.027, "highest_filled_state_shares": {"Si": 0.02, "O": 0.81, "Hf": 0.01, "La": 0.01, "Hg": 0.15}, "lowest_empty_state_shares": {"Si": 0.01, "O": 0.93, "Hf": 0.03, "La": 0.0, "Hg": 0.03}, "threshold_shift_V": 0.338, "largest_force_left_eV_per_angstrom": 2.675, "dopants": {"Hg": {"effective_coordination_number": 1.75, "oxygen_bond_angstrom": 2.085, "share_of_its_oxygens_on_Si": 0.57, "share_of_its_oxygens_on_Hf": 0.43}, "La": {"effective_coordination_number": 5.11, "oxygen_bond_angstrom": 2.399, "share_of_its_oxygens_on_Si": 0.63, "share_of_its_oxygens_on_Hf": 0.58}}, "Si_O_Si_bridges": 38, "oxygens_on_one_Si": 20, "O_O_bonds": 0}, "structure_from_the_learned_potentials": {"cell_angstrom": [10.5, 10.5, 30.0], "elements": "Si Si O O Si O O Si O Si Si Si O O O O Si Si O O O O Si O O O O O Si O Si O O O O O Si O Si O Si O O O O O O O O O Si O Si Si Si Si O Si O O O O O Si Si O O O O O O Si O Hf O Hf O O O O O O O O O Hf O Hf Hf O O O O O O Hf Hf O Hf Hf O O O O O O Hf Hf O Hf Hf Hf O O Hf O Hf O O Hf O Hf O O Hf Hf O Hf O O O O O O Hf O O O O Hf O Hf O O La O La O La O Hg O Hg O La O O Hg Hg O O O", "tags": "011000010001101000101101010110100101011010111000000101110001111011010101222121111121211212211212111121122221112122212222222212112221112211221111111111111111111111", "positions_angstrom": [[4.136, 7.156, 6.649], [4.576, 0.702, 15.762], [7.604, 2.958, 11.366], [8.192, 3.64, 8.967], [0.783, 10.255, 6.301], [3.46, 0.611, 9.333], [5.888, 6.121, 8.867], [5.843, 7.656, 11.972], [10.328, 5.417, 8.246], [1.398, 2.364, 6.794], [1.23, 7.497, 6.22], [0.205, 3.96, 13.441], [7.201, 7.17, 11.227], [1.045, 3.868, 6.37], [7.347, 2.515, 18.611], [9.166, 0.664, 9.166], [3.33, 0.616, 7.725], [4.938, 7.411, 9.264], [4.796, 3.21, 11.309], [4.761, 0.127, 7.186], [1.228, 0.086, 17.308], [7.888, 8.773, 14.51], [5.347, 4.935, 7.845], [0.829, 4.715, 12.155], [4.253, 4.158, 8.755], [9.552, 7.299, 12.381], [7.31, 9.97, 7.402], [1.23, 6.569, 10.271], [8.769, 6.83, 11.066], [4.71, 5.647, 6.53], [8.699, 3.701, 10.465], [0.608, 2.029, 8.175], [0.932, 1.259, 5.665], [1.039, 0.677, 10.386], [3.703, 7.352, 8.208], [4.658, 7.444, 10.853], [5.804, 9.42, 7.47], [2.479, 2.854, 10.111], [7.752, 2.799, 12.967], [8.168, 1.87, 7.02], [10.457, 1.556, 9.57], [9.794, 10.191, 6.897], [3.729, 10.212, 16.719], [4.19, 2.262, 15.887], [1.664, 5.276, 19.977], [0.265, 6.257, 5.777], [1.03, 7.616, 7.849], [5.348, 8.243, 6.402], [2.071, 10.156, 7.319], [5.714, 8.797, 8.974], [7.937, 3.423, 7.394], [10.065, 2.822, 10.48], [8.584, 0.428, 7.644], [2.574, 1.28, 10.542], [3.759, 3.851, 10.282], [1.829, 5.876, 11.611], [6.418, 3.913, 7.217], [10.377, 4.962, 6.683], [2.784, 7.264, 5.792], [10.054, 5.141, 14.394], [2.181, 6.869, 12.822], [8.893, 5.209, 10.967], [7.376, 4.235, 16.505], [0.256, 6.779, 9.014], [2.306, 9.411, 17.04], [9.355, 3.074, 13.22], [2.973, 2.084, 7.096], [9.397, 7.424, 9.658], [0.846, 8.879, 5.45], [1.391, 2.95, 13.947], [8.918, 4.305, 6.439], [7.562, 4.028, 18.062], [3.605, 0.312, 24.486], [10.224, 7.31, 23.023], [6.091, 2.061, 22.723], [8.324, 5.355, 20.495], [6.088, 5.56, 22.73], [4.875, 7.179, 20.814], [4.571, 0.397, 14.164], [7.432, 3.709, 20.996], [2.433, 8.57, 18.468], [6.694, 3.745, 13.721], [0.839, 9.059, 22.73], [7.512, 1.245, 13.351], [0.837, 5.561, 22.736], [0.93, 7.385, 19.466], [1.853, 3.845, 17.384], [2.312, 2.061, 24.115], [3.67, 9.025, 20.306], [8.853, 3.809, 24.491], [8.814, 2.066, 22.527], [9.954, 7.209, 20.866], [7.573, 0.339, 20.372], [3.567, 2.068, 22.531], [6.152, 0.305, 16.053], [10.224, 3.81, 23.02], [3.554, 1.988, 20.373], [5.037, 8.857, 18.854], [0.552, 3.925, 18.984], [3.761, 3.899, 17.19], [6.089, 9.06, 22.727], [4.339, 2.361, 18.569], [9.995, 3.882, 20.88], [3.565, 9.058, 22.534], [3.602, 3.81, 24.489], [8.811, 5.559, 22.534], [2.31, 5.559, 24.119], [0.716, 0.568, 19.21], [9.931, 2.069, 18.835], [8.657, 9.05, 20.287], [2.31, 9.059, 24.118], [8.558, 2.13, 20.415], [8.853, 0.313, 24.481], [8.852, 7.31, 24.493], [7.56, 9.059, 24.115], [7.732, 9.167, 18.417], [10.228, 0.311, 23.014], [6.412, 3.809, 24.54], [3.562, 5.559, 22.533], [7.561, 2.061, 24.111], [3.602, 7.309, 24.488], [4.977, 0.311, 23.016], [6.414, 0.312, 24.541], [1.162, 3.809, 24.547], [3.553, 5.631, 20.428], [7.559, 5.559, 24.118], [2.404, 7.495, 20.771], [5.963, 7.049, 18.655], [1.164, 0.311, 24.541], [1.162, 7.312, 24.55], [6.411, 7.311, 24.543], [1.726, 2.444, 19.756], [4.803, 0.346, 20.825], [5.976, 9.213, 12.368], [4.974, 3.81, 23.015], [8.814, 9.056, 22.532], [6.752, 5.138, 18.962], [10.333, 9.105, 19.142], [0.84, 2.062, 22.727], [4.974, 7.308, 23.017], [4.222, 5.636, 18.46], [6.557, 10.201, 13.949], [6.351, 6.997, 16.716], [4.349, 3.827, 20.91], [3.484, 6.983, 14.633], [0.45, 6.146, 18.016], [6.101, 0.486, 18.564], [3.962, 4.903, 15.431], [4.033, 2.841, 13.385], [10.022, 0.394, 20.92], [10.384, 9.066, 12.992], [3.001, 1.139, 12.066], [8.091, 8.896, 16.488], [9.047, 4.558, 18.621], [7.168, 5.753, 14.849], [7.51, 7.276, 20.114], [2.08, 8.355, 15.851], [0.878, 0.87, 13.49], [0.144, 5.714, 16.157], [5.536, 6.841, 13.351], [2.412, 0.119, 20.207], [3.187, 5.15, 11.09]]}, "structure_after_r2SCAN": {"cell_angstrom": [10.5, 10.5, 30.0], "elements": "Si Si O O Si O O Si O Si Si Si O O O O Si Si O O O O Si O O O O O Si O Si O O O O O Si O Si O Si O O O O O O O O O Si O Si Si Si Si O Si O O O O O Si Si O O O O O O Si O Hf O Hf O O O O O O O O O Hf O Hf Hf O O O O O O Hf Hf O Hf Hf O O O O O O Hf Hf O Hf Hf Hf O O Hf O Hf O O Hf O Hf O O Hf Hf O Hf O O O O O O Hf O O O O Hf O Hf O O La O La O La O Hg O Hg O La O O Hg Hg O O O", "tags": "011000010001101000101101010110100101011010111000000101110001111011010101222121111121211212211212111121122221112122212222222212112221112211221111111111111111111111", "positions_angstrom": [[4.136, 7.156, 6.649], [5.146, 0.782, 15.793], [7.676, 3.014, 11.414], [8.192, 3.64, 8.967], [0.783, 10.255, 6.301], [3.46, 0.611, 9.333], [5.888, 6.121, 8.867], [5.934, 7.6, 11.947], [10.328, 5.417, 8.246], [1.398, 2.364, 6.794], [1.23, 7.497, 6.22], [0.324, 3.91, 13.503], [7.27, 7.142, 11.176], [1.045, 3.868, 6.37], [7.984, 2.505, 18.881], [9.166, 0.664, 9.166], [3.33, 0.616, 7.725], [4.938, 7.411, 9.264], [4.853, 3.163, 11.258], [4.761, 0.127, 7.186], [1.913, 0.087, 17.295], [8.105, 8.628, 14.546], [5.347, 4.935, 7.845], [0.865, 4.684, 12.201], [4.253, 4.158, 8.755], [9.63, 7.278, 12.369], [7.31, 9.97, 7.402], [1.246, 6.493, 10.255], [8.837, 6.828, 11.046], [4.71, 5.647, 6.53], [8.748, 3.712, 10.444], [0.608, 2.029, 8.175], [0.932, 1.259, 5.665], [1.041, 0.672, 10.404], [3.703, 7.352, 8.208], [4.705, 7.431, 10.872], [5.804, 9.42, 7.47], [2.5, 2.836, 10.173], [7.95, 2.618, 12.951], [8.168, 1.87, 7.02], [10.462, 1.543, 9.563], [9.794, 10.191, 6.897], [4.436, 10.296, 16.863], [4.701, 2.321, 15.878], [2.333, 5.292, 19.923], [0.265, 6.257, 5.777], [1.03, 7.616, 7.849], [5.348, 8.243, 6.402], [2.071, 10.156, 7.319], [5.714, 8.797, 8.974], [7.937, 3.423, 7.394], [10.094, 2.816, 10.477], [8.584, 0.428, 7.644], [2.576, 1.248, 10.535], [3.776, 3.841, 10.276], [1.843, 5.834, 11.601], [6.418, 3.913, 7.217], [10.377, 4.962, 6.683], [2.784, 7.264, 5.792], [10.154, 5.031, 14.532], [2.164, 6.862, 12.8], [8.991, 5.218, 10.937], [7.284, 4.13, 16.956], [0.256, 6.779, 9.014], [3.033, 9.445, 17.068], [9.504, 2.999, 13.27], [2.973, 2.084, 7.096], [9.439, 7.473, 9.663], [0.846, 8.879, 5.45], [1.546, 2.949, 14.013], [8.918, 4.305, 6.439], [7.99, 4.021, 18.321], [4.37, 0.327, 24.498], [10.99, 7.324, 23.035], [6.856, 2.075, 22.735], [9.189, 5.533, 20.495], [6.854, 5.574, 22.742], [5.587, 7.173, 20.842], [4.959, 0.388, 14.224], [8.412, 3.769, 21.121], [3.179, 8.565, 18.464], [6.845, 3.361, 13.858], [1.605, 9.073, 22.742], [7.896, 1.013, 13.103], [1.602, 5.575, 22.748], [1.68, 7.377, 19.43], [2.729, 3.981, 17.445], [3.077, 2.076, 24.127], [4.398, 9.037, 20.342], [9.619, 3.824, 24.503], [9.579, 2.08, 22.539], [10.67, 7.138, 20.831], [8.288, 0.321, 20.445], [4.332, 2.082, 22.543], [6.729, 0.409, 15.977], [10.99, 3.825, 23.032], [4.278, 2.002, 20.388], [5.808, 8.846, 18.898], [1.292, 3.914, 18.857], [4.68, 3.923, 17.216], [6.855, 9.074, 22.739], [5.085, 2.356, 18.601], [10.739, 3.951, 20.844], [4.331, 9.073, 22.546], [4.368, 3.824, 24.501], [9.577, 5.574, 22.546], [3.076, 5.573, 24.131], [1.472, 0.584, 19.193], [10.652, 2.082, 18.814], [9.406, 9.11, 20.275], [3.076, 9.073, 24.13], [9.348, 2.038, 20.422], [9.619, 0.327, 24.493], [9.617, 7.324, 24.505], [8.325, 9.073, 24.127], [8.686, 9.478, 18.353], [10.993, 0.325, 23.026], [7.177, 3.823, 24.552], [4.327, 5.574, 22.545], [8.327, 2.076, 24.123], [4.367, 7.324, 24.5], [5.743, 0.325, 23.028], [7.18, 0.326, 24.552], [1.927, 3.823, 24.558], [4.221, 5.621, 20.483], [8.325, 5.573, 24.13], [3.111, 7.497, 20.786], [6.621, 7.006, 18.818], [1.93, 0.326, 24.553], [1.927, 7.327, 24.562], [7.177, 7.325, 24.555], [2.446, 2.482, 19.727], [5.53, 0.356, 20.818], [6.102, 9.125, 12.427], [5.739, 3.824, 23.027], [9.579, 9.071, 22.544], [7.386, 5.111, 19.402], [11.148, 9.109, 19.234], [1.605, 2.076, 22.739], [5.74, 7.322, 23.029], [4.971, 5.663, 18.563], [6.9, 10.093, 13.914], [7.292, 6.874, 16.966], [5.076, 3.834, 20.927], [3.629, 6.898, 14.475], [1.021, 6.173, 17.978], [6.791, 0.476, 18.546], [4.835, 5.089, 15.506], [4.244, 2.612, 13.329], [10.762, 0.441, 20.906], [10.511, 9.054, 12.921], [3.08, 1.029, 12.046], [8.637, 8.89, 16.466], [9.573, 4.545, 18.528], [7.097, 5.477, 14.957], [8.272, 7.383, 20.053], [2.798, 8.441, 15.847], [1.002, 0.846, 13.546], [0.363, 5.594, 16.239], [5.664, 6.719, 13.304], [3.143, 0.135, 20.215], [3.234, 5.117, 11.141]]}, "run_times": ["melt and quench of 2 cells with the learned potential PET-MAD, 64 runs (162 atoms): 2,483 to 5,645 s each on 4 vCPUs (AMD EPYC, Intel Xeon).", "r²SCAN relaxation, 117 runs (162 atoms): 129 to 1,489 s each on 16 vCPUs (AMD EPYC, Intel Xeon).", "HSE06 single point, 3 runs (162 atoms): 426 to 849 s each on 16 vCPUs (AMD EPYC, Intel Xeon)."]}